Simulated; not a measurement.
{"film": "amorphous In–Ga–Zn oxide (In:Ga:Zn = 1:4:1)", "defect": "an oxygen vacancy", "method": "Plane-wave PAW DFT in VASP 6.6.1, with the potentials In_d, Ga_d_GW, Zn, O and H, at 450 eV, in a periodic amorphous cell of about 72 metal atoms, made self-consistent at the one k-point (¼, ¼, ¼). Each run begins with a rough one in PBEsol, which in a charged cell gives a BRMIX warning, as it starts from neutral atoms. Every run is a single point at a structure that r²SCAN relaxed in our DFT code, in a cell that a learned potential had quenched. A defect's structure is a minimum from a search about one site. It needn't be the lowest there, nor its charge the stable one. The cell has one defect for about 100 O, and a uniform background cancels any charge. Its O are matched to the perfect film's by the least movement, which also names any vacant site, and a distance from the defect is from the nearest of that site and its H. r²SCAN and LAK are meta-GGAs, and HSE06 is a screened hybrid. A quadrupole coupling, as NMR sees it, is C_Q = eQV_zz/h, where V_zz is the largest principal value in size of the electric field gradient at the nucleus, with the atoms at rest and no spin. η is that tensor's asymmetry, from 0 to 1, and near 1 the sign of C_Q means little. Q is 2.85783 for ²H, −25.58 for ¹⁷O, 772 for ¹¹⁵In, 107 for ⁷¹Ga and 122 for ⁶⁷Zn, in mb (Pyykkö, Mol. Phys. 116, 1328, 2018), the last good to 8%. The cores are frozen, so their polarisation is left out. The atoms described are any H, any hydroxyl's O, the nearest metal to any H on metal and, where electrons are trapped, the nearby metal or pair of metals whose spheres gain most s electrons in r²SCAN. Beside an H, those must also match the metals that hold the electrons in our DFT code. If that leaves no O or no metal, the most changed one is added, which is that within 4 Å whose 1s level the defect moves most, up or down. In, Ga and Zn count as bonded to O within 2.65, 2.35 and 2.5 Å, and to H within 2.45, 2.2 and 2.25, and H to O within 1.3.", "film's_making": "The film is modelled by 8 cubic, periodic and stoichiometric cells of 174 atoms, with no surface and no hydrogen of their own. A learned potential cooled each from a melt, at 10 K/ps from 1,900 to 700 K, at no pressure. r²SCAN relaxed the cells to zero pressure, though a cube keeps a shear stress of about 1 GPa, and aged them: it put a vacancy (neutral, and +2) or a proton at each O, or a hydride beside each metal atom, relaxed, undid that and relaxed again, and kept any form that was over 0.04 eV lower with no O–O or metal–metal bond. A wider search can still find lower ones. A sputtered or ALD film isn't made so, and its structure may differ.", "known_errors": "Against PySCF's r²SCAN with all electrons in 11 small molecules, the gradients at In, Ga and Zn were on average 10 to 12% too small with the usual potentials, and 2 to 4% with semicore ones, which free the next s and p shells. With either they were about 4% too small at O, and 3% too large at H. In four cells of amorphous InGaZnO₄, semicore potentials raised In's by 10%, Ga's by 9% and Zn's by 4%. No value here is corrected for that. In five defects' cells with the usual potentials, a cutoff of 600 eV or four k-points moved an element's in r²SCAN by under 1% on average. No larger cell was tried, and no second code has repeated a film.", "lab_check": "Against seven measured couplings of Zn, Ga and O in crystalline oxides and hydroxides, r²SCAN's median miss was 20%, which misses our bar of 15%, LAK's 20% and HSE06's 18%. r²SCAN's were 20 to 26% too small at three Ga, 43% at the one Zn, and up to 17% too large at three O. With semicore potentials, which we tried afterwards, its median miss was 18%. We found none at In or H, or in a film.", "series": "Quadrupole couplings: oxygen vacancies in amorphous In–Ga–Zn oxide (In:Ga:Zn = 1:4:1)", "cell": {"name": "cell 3, site 129", "atoms_with_no_defect": "In12 Ga48 Zn12 O102", "side_Å": 12.95, "film's_density_g/cm³": 5.53}, "charge": "0", "metals_about_the_vacant_site_in_the_perfect_film": "InGa3", "atoms_within_4_Å_of_the_defect_or_described_below,_by_their_numbers_in_this_cell,_xyz_in_Å": "the vacant site: 0.00 0.00 0.00; Ga 36: 0.80 -0.12 1.32; Ga 16: -1.03 -1.53 -0.76; O 116: -1.95 0.16 -1.20; Ga 59: -1.83 1.57 -0.07; In 2: 1.36 0.16 -2.07; O 75: 1.90 1.67 -0.71; O 117: -0.20 -1.16 -2.49; O 88: -1.90 -1.82 0.87; O 155: -0.72 2.70 -1.03; O 86: -2.11 1.38 1.74; O 167: 2.50 -1.42 -1.11; O 123: 0.85 1.33 2.65; O 172: 0.18 -3.09 -0.42; O 80: 2.79 0.12 1.46; O 156: 0.16 -1.17 2.94; Ga 31: 0.84 3.08 -0.10; Ga 14: -1.54 0.51 -3.01; Ga 29: -1.14 -2.34 2.51; O 162: 0.04 1.34 -3.47; Ga 27: -0.77 2.38 2.86; O 77: 0.00 3.51 1.48; Ga 39: 1.95 -3.18 -0.93; O 160: -2.36 -2.49 -1.73; Ga 28: 3.60 1.52 0.09", "nuclei": [{"nucleus": "¹⁷O of atom 156", "is": "the most changed O within 4 Å", "neighbours_(and_how_many_O_each_metal_has)": "Ga at 1.80 Å (4 O), Ga at 2.03 Å (3 O), In at 2.11 Å (5 O)", "from_the_defect_Å": 3.17, "in_the_perfect_film": "Ga at 1.83 Å (4 O), Ga at 1.89 Å (4 O), In at 2.20 Å (5 O)", "moved_from_there_Å": 0.05, "in_the_perfect_film_in_r²SCAN": {"C_Q_MHz": 5.87, "η": 0.27}, "C_Q_MHz": {"r²SCAN": 5.45, "LAK": 5.08, "HSE06": 5.63}, "η": {"r²SCAN": 0.24, "LAK": 0.2, "HSE06": 0.29}}, {"nucleus": "⁷¹Ga of atom 36", "is": "a metal with a share of the trapped electrons", "neighbours": "O at 1.96, 2.01 and 2.03 Å; nearest metal Ga at 3.11 Å", "from_the_defect_Å": 1.55, "in_the_perfect_film": "O at 1.82, 1.86, 1.88 and 1.89 Å; nearest metal Zn at 2.99 Å", "moved_from_there_Å": 0.26, "s_electrons_gained_in_r²SCAN": 0.2, "in_the_perfect_film_in_r²SCAN": {"C_Q_MHz": 21.2, "η": 0.69}, "C_Q_MHz": {"r²SCAN": -28.3, "LAK": -29.9, "HSE06": -29.4}, "η": {"r²SCAN": 0.58, "LAK": 0.54, "HSE06": 0.56}}], "other_atoms_within_4_Å": {"columns": "the atom (and its neighbours), its distance from the defect in Å, C_Q in MHz in the perfect film in r²SCAN, the same here in r²SCAN, LAK and HSE06, and η here in r²SCAN", "rows": ["Ga 16 (5 O, was 6 O) 1.99 10.9 -14.4 -14.5 -14.8 0.61", "O 116 (Ga3) 2.29 -3.34 4.41 4.13 4.59 0.63", "Ga 59 (4 O, was 5 O) 2.41 16.5 18.4 18.7 19.1 0.67", "In 2 (5 O, was 6 O) 2.48 177 204 202 215 0.77", "O 75 (InGa2) 2.63 4.96 5.38 5.10 5.60 0.48", "O 117 (In2Ga2) 2.75 -2.83 -3.22 2.95 -3.43 0.97", "O 88 (Ga3) 2.77 5.15 5.23 4.90 5.40 0.21", "O 155 (Ga3) 2.98 4.95 5.14 4.90 5.25 0.21", "O 86 (Ga3) 3.06 6.14 6.13 5.77 6.29 0.21", "O 167 (InGa2) 3.08 5.54 5.72 5.40 5.89 0.51", "O 123 (InGa2Zn) 3.08 2.52 2.83 2.75 2.82 0.74", "O 172 (Ga3) 3.12 4.49 4.66 4.31 4.81 0.35", "O 80 (Ga3Zn) 3.15 3.40 2.47 2.36 2.56 0.27", "Ga 31 (4 O) 3.19 16.2 16.6 16.7 17.1 0.81", "Ga 14 (5 O) 3.43 -13.0 -11.7 -11.9 -12.3 0.97", "Ga 29 (4 O) 3.61 26.8 27.9 27.8 28.6 0.32", "O 162 (InGa2) 3.72 -6.20 -6.13 -5.81 -6.33 0.85", "Ga 27 (5 O) 3.80 24.4 28.4 28.6 29.1 0.26", "O 77 (Ga3) 3.80 4.50 4.40 4.13 4.56 0.83", "Ga 39 (4 O) 3.84 13.3 13.8 13.9 14.2 0.76", "O 160 (InGa2) 3.84 4.28 4.10 3.80 4.25 0.84", "Ga 28 (5 O) 3.91 -17.8 -15.4 -15.6 -16.1 0.57"]}, "run_times": ["r²SCAN ground state, with core levels and field gradients, in VASP, 2 runs (173 to 174 atoms): 731 to 761 s each on 16 vCPUs (AMD EPYC).", "LAK ground state, with core levels and field gradients, in VASP (173 atoms): 811 s on 16 vCPUs (Intel Xeon).", "HSE06 ground state, with core levels and field gradients, in VASP (173 atoms): 4,013 s on 16 vCPUs (AMD EPYC)."]}